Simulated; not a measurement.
{"formula": "Hf3FeCo8", "space_group": "R3m", "property": "magnetocrystalline anisotropy and orbital moments", "method": {"name": "r²SCAN with spin–orbit coupling, in the projected form, by second variation, summed by tetrahedra, without the spins' canting", "program": "dft", "known_error": "On 20 ferromagnetic metals in our tests, given their measured structures and orders, it had the measured easy direction for 16 and the anisotropy constant within a factor of two for 10, but another order can reverse its sign. r²SCAN has no unique form for spins that can tilt. On 60 random magnets with small cells, in the DFT code but with smearing, older PAW data and coarser k-meshes, the spin–orbit part in its multicollinear form, which we trust less, differed from the projected form's by a median of 21%, and had the other sign for 6."}, "notes": ["The anisotropy field is 2K/M, the magnetic hardness is √(K/μ₀M²), and the bound on the energy product is for a coercivity as large as that field.", "With so heavy an element, second variation can be a third off a self-consistent result.", "The anisotropy is for 0 K, and includes the dipolar energy. We haven't tested the orbital moments against measurements.", "An element's sites are numbered as they come in the structure.", "The remaining notes are on the crystal's structure and ground state.", "r²SCAN puts the magnetic metals Cr, Fe and Co too low in energy beside many of their compounds, so one that has been made can seem unstable, most of all where that element is among its competing phases.", "r²SCAN can give a metal moments that are too large, or that the real one lacks, and can choose the wrong order."], "structure": {"cell": {"a": 4.809, "c": 23.612}, "sites": [["Hf", "3a", 0, 0, 0], ["Hf", "3a", 0, 0, 0.1276], ["Hf", "3a", 0, 0, 0.5104], ["Fe", "3a", 0, 0, 0.6312], ["Co", "3a", 0, 0, 0.3164], ["Co", "3a", 0, 0, 0.8163], ["Co", "9b", 0.1672, 0.8328, 0.3991], ["Co", "9b", 0.1662, 0.8338, 0.9007]], "relaxed_in": "r²SCAN", "starting_structure": "a calculated one from the Alexandria database"}, "values": {"anisotropy_constant_MJ_per_m3": 0.79, "anisotropy_energy_meV_per_magnetic_atom": 0.087, "easy_axis": "c", "direction_is_clear_of_the_k_point_error": true, "anisotropy_field_T": 2.1, "magnetic_hardness_parameter": 1.05, "bound_on_the_energy_product_kJ_per_m3": 181, "spin_magnetisation_T": 0.95, "orbital_moments_μB": {"spins along c": {"Hf1": -0.024, "Hf2": -0.022, "Hf3": -0.04, "Fe": 0.085, "Co1": 0.118, "Co2": 0.118, "Co3": 0.077, "Co4": 0.088}, "spins along a": {"Hf1": -0.031, "Hf2": -0.032, "Hf3": -0.034, "Fe": 0.088, "Co1": 0.077, "Co2": 0.08, "Co3": 0.094, "Co4": 0.095}}}, "ground_state": {"method": "r²SCAN", "program": "dft", "energy_above_hull_meV_per_atom": 47, "magnetic_order": "ferromagnetic"}, "notes_on_the_results": {"notes": ["Spin–orbit coupling is added to the collinear state by second variation. In r²SCAN the spin moments within atomic spheres are Hf1 −0.30, Hf2 −0.28, Hf3 −0.31, Fe 3.14, Co1 1.70, Co2 1.43, Co3 1.50, Co4 1.58 μB. The magnetic atoms are taken to be those of Fe, Co1, Co2, Co3 and Co4.", "The easy axis is c. Spins at right angles to it, along a, cost 0.087 meV per magnetic atom more, so K = 0.79 MJ/m³, to within about 0.03 from the k-points and how they are summed.", "In meV per magnetic atom, the energy along a less that along c is made of +0.082 from spin–orbit coupling in second variation with smearing, +0.007 from removing the smearing and −0.003 from the dipolar fields between the atoms (without a sample's shape). Half the change in each element's spin–orbit energy is Hf +0.081, Fe −0.009, Co +0.005. That splits what two elements cause together equally between them, and would add up to the first part if second order were exact.", "Orbital moments are means over a site's atoms, projected on orthogonalised (Löwdin) atomic orbitals, in second variation, and positive where parallel to the atom's spin.", "The dipolar part is summed over the spin density of the run without spin–orbit coupling. It leaves out each atom's field on itself, taking an atom to be all the points that lie nearest to it.", "In its projected form, r²SCAN sees the spin density only along the direction that is being tested, so a tilt of the spins away from that direction has no exchange field. Symmetry lets the spins cant when they lie along some of these directions. The projected form leaves out the energy of that canting, which can exceed the whole anisotropy, and reverse its sign.", "The finest k-mesh has 6,912 points. The directions' energies are summed on it by tetrahedra, which have no smearing but converge more slowly with the k-mesh. The density, the spin and orbital moments and the elements' shares have a Gaussian smearing of 0.1 eV. The PAW data and the cutoff, of 561 eV, are the defaults of the DFT code."]}, "run_times": {"this_property": ["r²SCAN single point (12 atoms, 256 k-points, spin-polarised): 41 s on 8 vCPUs (Intel Xeon).", "NumPy and SciPy, dipolar sum over the spin density: 6 s on 8 vCPUs (Intel Xeon).", "r²SCAN single point with force-theorem magnetic anisotropy, continued from the converged state, 2 runs (12 atoms, 256 k-points, spin-polarised): 5.8 min (2,048-point k-mesh for the non-self-consistent bands) and 12 min (6,912-point k-mesh for the non-self-consistent bands) on 8 vCPUs (Intel Xeon).", "Together these used 2.5 vCPU-hours."]}}